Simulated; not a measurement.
{"formula": "Tl2CuHgCl6", "space_group": "C2/m", "property": "magnetic ground state among collinear orders", "method": {"name": "r²SCAN+U+rVV10 (U = 3 eV on Cu)", "program": "dft", "known_error": "It can choose the wrong order, or give one to a crystal that really has none, and on three antiferromagnets of divalent Cu in our tests, r²SCAN with a U made the strongest coupling 1.3 to 1.9 times the measured one. Its competing phases and elements may have used any of our builds. Put on one zero, their energies agreed within 0.13 meV per atom in nine of ten, but about one magnetic run in fifty ended in another state."}, "notes": ["The moments are spins alone, and a site's is that within a sphere whose radius is about 0.4 of its atom's shortest bond.", "A label such as Cl2 counts that element's sites, in the structure's order.", "The values with spin–orbit coupling rest on a further run, with no atom moved and the spins started along c. All the others leave it out.", "In our tests on five chlorides and bromides, the gap in r²SCAN with a U was up to 1.5 eV too narrow.", "Where Cu is beyond divalent, the gap and the moments can be false: r²SCAN with a U gave both to LaCuO₃, whose films are paramagnetic metals (Wang et al., arXiv:2504.07369, 2025)."], "caution": "Some of these results are doubtful; see the notes after them.", "values": {"magnetic_order": "antiferromagnetic", "kind_of_order_is_decided_in_this_method": true, "net_moment_μB_per_formula_unit": 0.0, "site_moments_μB": {"Cu": [0.56, -0.56], "Cl2": [0.08, -0.08]}, "with_spin_orbit": {"sizes_of_spin_moments_μB": {"Cu": 0.56}}, "without_it_on_the_same_k_points": {"sizes_of_spin_moments_μB": {"Cu": 0.56}}, "list_of_orders": [{"order": "the ground state's order (spins opposed in half of the Cu–Cu pairs at 6.80 Å and half at 7.60 Å)", "energy_meV_per_magnetic_atom": -1.8}, {"order": "spins opposed in all of the Cu–Cu pairs at 6.80 Å and none at 7.60 Å", "energy_meV_per_magnetic_atom": -1.5}, {"order": "spins opposed in none of the Cu–Cu pairs at 6.80 Å and all at 7.60 Å", "energy_meV_per_magnetic_atom": -1.3}, {"order": "parallel spins", "energy_meV_per_magnetic_atom": 0}]}, "structure": {"cell": {"a": 11.72, "b": 6.889, "c": 7.664, "beta": 121.61}, "sites": [["Tl", "4i", 0.272, 0, 0.7856], ["Cu", "2a", 0, 0, 0], ["Hg", "2d", 0, 0.5, 0.5], ["Cl", "4i", 0.2666, 0, 0.3514], ["Cl", "8j", 0.045, 0.234, 0.8326]], "relaxed_in": "r²SCAN+U+rVV10 (U = 3 eV on Cu)", "starting_structure": "a calculated one from the Alexandria database"}, "ground_state": {"method": "r²SCAN+U+rVV10", "program": "dft", "energy_above_hull_meV_per_atom": 16}, "notes_on_the_results": {"notes": ["By their coarse meshes of k-points, the list's energies can be several meV off.", "Spins are opposed in half of the Cu–Cu pairs at 6.80 Å and in all at 6.89 Å. The spins form alternating (1 1 −1) layers, 5.1 Å apart. With its spins parallel, the net moment is 1.00 μB per formula unit, which counts the spin outside the spheres too.", "This is the lowest state found from ten collinear starts. The list's distances and energies, per Cu, are from rougher runs with fewer k-points, on the structure relaxed from parallel spins. With the two compared states relaxed and with the full k-points, this state lies 1.8 meV per Cu below parallel spins. The list leaves out further states, from +1.1 up.", "The electrons with a U may settle in several states, and this is the lowest that a search found in this cell."]}}